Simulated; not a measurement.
{"formula": "Bi2Te3", "space_group": "R-3m", "property": "a dopant's or impurity's charge states, levels and formation energy", "of": {"defect": "interstitial C"}, "series": ["Guests between the atoms in Bi2Te3 (R-3m)", "C between the atoms in different crystals"], "results": {"r²SCAN+rVV10": {"method": {"name": "r²SCAN+rVV10 supercell at one k-point, searched from several starting structures in PBEsol, corrected for its size, and set against HSE06's band edges, with the energies of the states that are stable or nearly so from a larger supercell of 95 atoms at four k-points", "program": "VASP 6.6.1 for the supercells and the alignment of the band edges, and our DFT code for the host's permittivities, gap in HSE06 and competing phases, with our own scripts for the search, the relaxations and the size correction", "known_error": "As it's run here, against 10 measured levels of interstitials (all in Si or Ge), this method was 0.08 eV off on average, or 7% of the gap (18% at worst), where guessing mid-gap is 27% off. Any that it didn't find in the gap (2) count as at its edge. That passed our mark. For impurities of all sorts it missed our pass mark in Ge, since it lacked over a fifth of the levels and it often mistook the change from one guest to another: 29 levels were 24% of the gap off on average, and mostly too high. The tests of the method as it's run here weren't blind: the calculation, and our rules for which values count, were refined after results on those cases had been seen, though nothing was fitted to them. Formation energies were checked only for 8 interstitial 3d metals in Si, and were 0.43 eV (16%) from measured ones on average, and mostly too low.", "formation_energies": "They are VASP's, all lowered by 0.02 eV, which is our DFT code's difference from it on single points at a charge of −2, each with its own elements. That is because VASP's PAW files here are lighter."}, "values": {"host_band_gap_in_HSE06_eV": 0.84, "stable_charges": [4, 3, 2, -2], "further_charges_may_be_stable": true, "transition_levels": [{"charges": "+4/+3", "below_conduction_band_eV": 0.73}, {"charges": "+3/+2", "above_valence_band_eV": 0.15, "below_conduction_band_eV": 0.69}, {"charges": "+2/-2", "above_valence_band_eV": 0.37, "below_conduction_band_eV": 0.48}], "formation_energy_with_fermi_level_at_valence_band_top_eV": {"+4": 3.6, "+3": 3.71, "+2": 3.86, "+1": 4.44, "0": 4.86, "-1": 4.99, "-2": 5.33}, "formation_energy_with_fermi_level_in_mid_gap_eV": 4.49, "growth_for_these_energies": {"favours_the_defect": "most", "chemical_potentials_from_elements_at_0_K_eV": {"C": 0.0}, "in_equilibrium_with": ["elemental C"]}, "unpaired_electrons": {"+4": 0, "+3": 1, "+2": 0, "-2": 0}}, "bader_charges": {"method": "Bader's partition of r²SCAN+rVV10's density in our DFT code, on VASP's structures and spins, in units of e. They are usually much smaller than formal charges.", "by_the_cell's_charge": {"+4": {"guest": -0.91, "nearest_neighbours": [{"element": "Te", "count": 4, "mean_charge": 0.08, "in_the_perfect_crystal": -0.42}]}, "+3": {"guest": -0.95, "nearest_neighbours": [{"element": "Te", "count": 3, "mean_charge": 0.15, "in_the_perfect_crystal": -0.42}]}, "+2": {"guest": -0.72, "nearest_neighbours": [{"element": "Te", "count": 4, "mean_charge": -0.08, "in_the_perfect_crystal": -0.42}]}, "−2": {"guest": -1.24, "nearest_neighbours": [{"element": "Bi", "count": 3, "mean_charge": 0.86, "in_the_perfect_crystal": 0.74}, {"element": "Te", "count": 1, "in_the_perfect_crystal": -0.66}]}}}, "second_code": {"method": "Our DFT code repeated the stable states in r²SCAN+rVV10 as single points on VASP's structures and spins, with its own PAW files and its own energies of the elements. It then searched each for a lower electronic state, with the spin free and the atoms held. The structures, the band edges, any change in a larger supercell and any hydrogen-like estimate are taken from the first calculation, so those aren't checked.", "levels_above_valence_band": {"(+4/+3)": {"dft_eV": 0.13, "difference_as_percent_of_the_gap": 1.9}, "(+3/+2)": {"VASP_eV": 0.15, "dft_eV": 0.17, "difference_as_percent_of_the_gap": 2.3}, "(+2/−2)": {"VASP_eV": 0.37, "dft_eV": 0.36, "difference_as_percent_of_the_gap": -0.4}}, "formation_energy_from_the_elements_in_mid_gap": {"VASP_eV": 4.5, "dft_eV": 4.49, "difference_as_percent": -0.4}, "search_by_charge": {"+4": "It found no state more than 0.05 eV lower.", "+3": "It found no state more than 0.05 eV lower.", "+2": "It found no state more than 0.05 eV lower.", "−2": "It found no state more than 0.05 eV lower."}}, "g0w0": {"method": "Our DFT code ran G₀W₀ from r²SCAN, without spin–orbit coupling, on the host's own cell, with a k-mesh of 7×7×3, and on the defect's closed shells, with the supercell's 50 sites and one k-point. A closed shell's quasiparticle gives the level with the atoms held, and our own code corrects that for the cell's size, taking its charge as a point. VASP's energy of the relaxation that follows is added where an electron leaves, and subtracted where one arrives. A level that takes several electrons at once is the mean of its steps. These levels weren't converged in the cell's size or checked against measurements, and a d or f level can depend strongly on the functional from which G₀W₀ starts.", "host's_gap_eV": 0.81, "levels": {"(+4/+3)": {"r²SCAN+rVV10's_level_as_percent_of_HSE06's_gap": 14, "G₀W₀'s_level_above_its_valence_band_eV": 0.18, "as_percent_of_its_gap": 22, "steps": [{"from_charge": 4, "to_charge": 3, "G₀W₀'s_level_with_the_atoms_held_eV": 0.44, "r²SCAN+rVV10's_relaxation_energy_eV": 0.36, "change_in_a_larger_supercell_eV": 0.1}]}, "(+3/+2)": {"r²SCAN+rVV10's_level_as_percent_of_HSE06's_gap": 18, "G₀W₀'s_level_above_its_valence_band_eV": 0.13, "as_percent_of_its_gap": 15, "steps": [{"from_charge": 2, "to_charge": 3, "G₀W₀'s_level_with_the_atoms_held_eV": -0.09, "r²SCAN+rVV10's_relaxation_energy_eV": 0.32, "change_in_a_larger_supercell_eV": -0.1}]}}}}, "HSE06": {"method": {"name": "HSE06 supercell at one k-point, with the atoms relaxed from where r²SCAN+rVV10 left them after a search in PBEsol, and corrected for its size, with r²SCAN+rVV10's changes of energy in a larger supercell of 95 atoms at four k-points", "program": "Our DFT code, after the semilocal runs in VASP 6.6.1, with our own scripts for the search, the relaxations and the size correction", "known_error": "As it's run here, against 9 measured levels of interstitials (all in Si or Ge), this method was 0.13 eV off on average, or 12% of the gap (28% at worst), where guessing mid-gap is 26% off. Any that it didn't find in the gap (2) count as at its edge. That missed our pass mark, since it lacked over a fifth of the levels. It gave no value for 1 more. For impurities of all sorts it missed our pass mark in Ge, since it lacked over a fifth of the levels and it often mistook the change from one guest to another: 30 levels were 24% of the gap off on average, and mostly too high. The tests of the method as it's run here weren't blind: the calculation, and our rules for which values count, were refined after results on those cases had been seen, though nothing was fitted to them."}, "values": {"host_band_gap_eV": 0.86, "stable_charges": [4, 3, 2, -2], "transition_levels": [{"charges": "+4/+3", "above_valence_band_eV": 0.24, "below_conduction_band_eV": 0.63}, {"charges": "+3/+2", "above_valence_band_eV": 0.26, "below_conduction_band_eV": 0.6}, {"charges": "+2/-2", "above_valence_band_eV": 0.38, "below_conduction_band_eV": 0.48}]}, "second_code": {"method": "For a random sample, VASP repeated this study in HSE06 with its own PAW files, from the same structures of r²SCAN's, which it relaxed. It shares the host's gap, the step from the supercell's k-point to the valence-band top, the permittivity and r²SCAN's changes in a larger supercell. It tried only the spins that r²SCAN had, and made no search for a lower state.", "levels_above_valence_band": {"(+4/+3)": {"dft_eV": 0.24, "VASP_eV": 0.27, "difference_as_percent_of_the_gap": 3.2}, "(+3/+2)": {"dft_eV": 0.26, "VASP_eV": 0.27, "difference_as_percent_of_the_gap": 1.6}, "(+2/−2)": {"dft_eV": 0.38, "VASP_eV": 0.41, "difference_as_percent_of_the_gap": 4.2}}, "formation_energy_from_the_elements_in_mid_gap": {"dft_eV": 4.59, "VASP_eV": 4.63, "difference_as_percent": 0.8}}}, "DD-RSH-CAM": {"method": {"name": "DD-RSH-CAM supercell at one k-point, with the atoms relaxed from where r²SCAN+rVV10 left them after a search in PBEsol, and corrected for its size, with r²SCAN+rVV10's changes of energy in a larger supercell of 95 atoms at four k-points", "program": "Our DFT code, after the semilocal runs in VASP 6.6.1, with our own scripts for the search, the relaxations and the size correction", "known_error": "As it's run here, against 9 measured levels of interstitials (all in Si or Ge), this method was 0.23 eV off on average, or 20% of the gap (54% at worst), and mostly too high, where guessing mid-gap is 26% off. Any that it didn't find in the gap (2) count as at its edge. That missed our pass mark, since it lacked over a fifth of the levels. It gave no value for 1 more. For impurities of all sorts it missed our pass mark in Ge, since it lacked over a fifth of the levels and it often mistook the change from one guest to another: 30 levels were 23% of the gap off on average, and mostly too high. The tests of the method as it's run here weren't blind: the calculation, and our rules for which values count, were refined after results on those cases had been seen, though nothing was fitted to them."}, "values": {"host_band_gap_eV": 0.7, "stable_charges": [4, 2, -2], "further_charges_may_be_stable": true, "transition_levels": [{"charges": "+4/+2", "above_valence_band_eV": 0.05, "below_conduction_band_eV": 0.65}, {"charges": "+2/-2", "above_valence_band_eV": 0.27, "below_conduction_band_eV": 0.42}]}, "second_code": {"method": "For a random sample, VASP repeated this study in DD-RSH-CAM with its own PAW files, from the same structures of r²SCAN's, which it relaxed. It shares the host's gap, the step from the supercell's k-point to the valence-band top, the permittivity and r²SCAN's changes in a larger supercell. It tried only the spins that r²SCAN had, and made no search for a lower state.", "levels_above_valence_band": {"(+4/+2)": {"dft_eV": 0.04, "VASP_eV": 0.09, "difference_as_percent_of_the_gap": 5.7}, "(+2/−2)": {"dft_eV": 0.27, "VASP_eV": 0.31, "difference_as_percent_of_the_gap": 4.9}}}}}, "formation_energy_from_the_elements_in_mid_gap": {"about": "The guest comes from its element at 0 K, and any atom that it replaces returns to its own, so no compound limits their chemical potentials. The Fermi level is in the middle of HSE06's gap, and each method has its own lowest charge there. The elements have r²SCAN's structures and magnetic orders in each method, but for weak moments and moves worth under 0.05 eV, and any change that r²SCAN found in a larger supercell is added in each. Unless it's noted otherwise, the r²SCAN and rev-vdW-DF2 values are VASP's, shifted by our DFT code's difference from it on single points in r²SCAN. The HSE06 value comes from the same code and supercells as its levels, with no dispersion forces. The rev-vdW-DF2 value comes from single points in VASP on r²SCAN's structures and spins, at each charge within 0.5 eV of the lowest in r²SCAN. HSE06's and rev-vdW-DF2's formation energies haven't been checked against measurements.", "r²SCAN+rVV10": {"program": "VASP, shifted towards our DFT code", "charge": -2, "energy_eV": 4.49}, "HSE06": {"program": "our DFT code", "charge": -2, "energy_eV": 4.59, "by_charge_with_fermi_level_at_valence_band_top_eV": {"+4": 3.44, "+3": 3.68, "+2": 3.94, "−2": 5.46}}, "rev-vdW-DF2": {"program": "VASP, shifted towards our DFT code", "charge": -2, "energy_eV": 4.38}, "agreement": {"on_the_sign": "they agree", "spread_eV": 0.21, "spread_as_percent_of_the_mean_size": 5}}, "explaining_quantities": {"about": "These are for the first supercell, and the charges that came out stable, except those whose energy is only an estimate. Each functional relaxes from the last one's structure, and stops once it's predicted to gain under 8 meV more (16 in r²SCAN, after its first step), so distances may be a few hundredths of an Å off its own minimum, or still the last one's. One k-point can split bonds that should be equal, by as much as 6% for a soft centre in a narrow gap, and so a splitting of that size doesn't show a real distortion. A guest's move off its site may be false too. Orbitals are Kohn–Sham ones at the supercell's one k-point, which misses the band edges, and count from that functional's own valence-band top with no correction for the cell's charge, so they aren't transition levels. The nearest atoms needn't all be bonded.", "host_band_edges_on_r²SCAN+rVV10's_structure_with_the_mean_potentials_aligned": {"r²SCAN+rVV10": {"valence_band_top_eV": 0.0, "conduction_band_bottom_eV": 0.66}, "HSE06": {"valence_band_top_eV": -0.18, "conduction_band_bottom_eV": 0.66}}, "host_static_permittivity_in_r²SCAN_principal_values": [23.5, 102.9, 102.9], "r²SCAN+rVV10": {"moments_and_shares": "within VASP's atomic spheres", "by_charge": {"+4": {"nearest_atoms_Å": {"Te": [2.21, 2.22, 2.23, 2.24]}, "largest_move_of_a_host_atom_Å": 0.5, "the_cell's_moment_μB": 0, "highest_filled_orbital": {"eV": -0.35, "percent_on_the_guest": 0}, "lowest_empty_orbital": {"eV": 0.28, "percent_on_the_guest": 12}}, "+3": {"nearest_atoms_Å": {"Te": [2.1, 2.1, 2.12, 3.43]}, "largest_move_of_a_host_atom_Å": 0.44, "the_cell's_moment_μB": 1, "moment_on_the_guest_μB": 0.34, "highest_filled_orbital": {"eV": -0.2, "percent_on_the_guest": 22}, "lowest_empty_orbital": {"eV": 0.57, "percent_on_the_guest": 16}}, "+2": {"nearest_atoms_Å": {"Te": [2.23, 2.31, 2.36, 2.39]}, "largest_move_of_a_host_atom_Å": 0.38, "the_cell's_moment_μB": 0, "highest_filled_orbital": {"eV": -0.14, "percent_on_the_guest": 11}, "lowest_empty_orbital": {"eV": 0.65, "percent_on_the_guest": 10}}, "-2": {"nearest_atoms_Å": {"Te": [2.12], "Bi": [2.32, 2.34, 2.37]}, "largest_move_of_a_host_atom_Å": 0.72, "the_cell's_moment_μB": 0, "highest_filled_orbital": {"eV": 0.06, "percent_on_the_guest": 12}, "lowest_empty_orbital": {"eV": 1.13, "percent_on_the_guest": 0}}}}, "HSE06": {"moments_and_shares": "Hirshfeld's and Voronoi's, in our DFT code", "by_charge": {"+4": {"nearest_atoms_Å": {"Te": [2.18, 2.19, 2.2, 2.21]}, "largest_move_of_a_host_atom_Å": 0.55, "the_cell's_moment_μB": 0, "highest_filled_orbital": {"eV": -0.34, "percent_on_the_guest": 1}, "lowest_empty_orbital": {"eV": 0.77, "percent_on_the_guest": 8}}, "+3": {"nearest_atoms_Å": {"Te": [2.08, 2.09, 2.1, 3.44]}, "the_cell's_moment_μB": 1, "moment_on_the_guest_μB": 0.46, "highest_filled_orbital": {"eV": -0.14, "percent_on_the_guest": 21}, "lowest_empty_orbital": {"eV": 0.91, "percent_on_the_guest": 21}}, "+2": {"nearest_atoms_Å": {"Te": [2.15, 2.21, 2.23, 2.51]}, "largest_move_of_a_host_atom_Å": 0.53, "the_cell's_moment_μB": 0, "highest_filled_orbital": {"eV": -0.03, "percent_on_the_guest": 13}, "lowest_empty_orbital": {"eV": 1.07, "percent_on_the_guest": 7}}, "-2": {"nearest_atoms_Å": {"Te": [2.11], "Bi": [2.31, 2.32, 2.36]}, "largest_move_of_a_host_atom_Å": 0.73, "the_cell's_moment_μB": 0, "highest_filled_orbital": {"eV": 0.02, "percent_on_the_guest": 13}, "lowest_empty_orbital": {"eV": 1.41, "percent_on_the_guest": 1}}}}, "DD-RSH-CAM": {"moments_and_shares": "Hirshfeld's and Voronoi's, in our DFT code", "by_charge": {"+4": {"nearest_atoms_Å": {"Te": [2.2, 2.21, 2.22, 2.23]}, "largest_move_of_a_host_atom_Å": 0.52, "the_cell's_moment_μB": 0, "highest_filled_orbital": {"eV": -0.38, "percent_on_the_guest": 1}, "lowest_empty_orbital": {"eV": 0.44, "percent_on_the_guest": 9}}, "+2": {"nearest_atoms_Å": {"Te": [2.22, 2.3, 2.35, 2.4]}, "largest_move_of_a_host_atom_Å": 0.4, "the_cell's_moment_μB": 0, "highest_filled_orbital": {"eV": -0.17, "percent_on_the_guest": 8}, "lowest_empty_orbital": {"eV": 0.79, "percent_on_the_guest": 10}}, "-2": {"nearest_atoms_Å": {"Te": [2.11], "Bi": [2.31, 2.33, 2.36]}, "largest_move_of_a_host_atom_Å": 0.72, "the_cell's_moment_μB": 0, "highest_filled_orbital": {"eV": 0.0, "percent_on_the_guest": 13}, "lowest_empty_orbital": {"eV": 1.23, "percent_on_the_guest": 1}}}}}, "structure": {"host": {"relaxed_in": "r²SCAN+rVV10", "relaxed_by": "our DFT code", "cell": {"a": 4.395, "c": 31.38}, "sites": [["Bi", "6c", 0, 0, 0.3984], ["Te", "3a", 0, 0, 0], ["Te", "6c", 0, 0, 0.2137]], "starting_structure": "a measured one from the Crystallography Open Database"}, "defect_in_r²SCAN+rVV10": {"supercell_vectors_Å": [[-10.987, 3.806, 0.0], [-2.197, 6.344, -10.46], [-2.197, -8.881, -10.46]], "the_16_nearest_atoms_from_the_guest_by_charge_Å": {"+4": [["Te", -0.04, -2.14, -0.55], ["Te", 0.04, 0.04, 2.22], ["Te", 1.86, 1.05, -0.66], ["Te", -1.86, 1.06, -0.67], ["Bi", 2.18, -1.39, -2.61], ["Bi", -2.25, -1.26, -2.64], ["Bi", 0.04, 2.64, -2.67], ["Te", 0.04, 0.03, -4.62], ["Bi", -2.32, -1.36, 3.77], ["Bi", 2.4, -1.39, 3.79], ["Bi", 0.11, 2.84, 3.78], ["Te", -4.34, 0.07, 2.04], ["Te", 2.24, -3.77, 1.99], ["Te", -2.19, -3.79, 2.06], ["Te", -2.11, 3.92, 2.02], ["Te", 4.48, 0.05, 2.06]], "+3": [["Te", 0.53, 1.87, 0.78], ["Te", 0.5, -0.34, -2.01], ["Te", -1.39, -1.33, 0.88], ["Te", 2.85, -1.62, 1.0], ["Bi", -1.65, 1.08, 2.91], ["Bi", 2.83, 0.81, 2.71], ["Bi", 0.63, -2.88, 2.78], ["Bi", -1.77, 1.09, -3.63], ["Te", -1.64, 3.46, -1.83], ["Te", -3.88, -0.35, -1.86], ["Te", -3.79, 2.24, 1.04], ["Bi", 2.93, 1.08, -3.54], ["Te", 2.78, 3.49, -1.82], ["Bi", 0.47, -3.2, -3.63], ["Te", 0.58, -0.34, 4.82], ["Te", -1.72, -4.24, -1.82]], "+2": [["Te", 0.09, 0.2, 2.22], ["Te", 1.92, 1.12, -0.63], ["Te", -1.93, 1.18, -0.67], ["Te", -0.01, -2.3, -0.68], ["Bi", -2.17, -1.22, -2.53], ["Bi", 2.21, -1.31, -2.53], ["Bi", 0.04, 2.66, -2.58], ["Te", 0.05, 0.09, -4.57], ["Bi", -2.23, -1.24, 3.8], ["Bi", 2.37, -1.23, 3.89], ["Te", -2.15, -3.69, 2.1], ["Te", 2.27, -3.66, 2.09], ["Te", -4.34, 0.13, 2.09], ["Bi", 0.11, 2.83, 3.96], ["Te", -2.1, 3.96, 2.11], ["Te", 4.49, 0.11, 2.1]], "-2": [["Te", 0.06, 0.03, 2.11], ["Bi", 1.94, 1.07, -0.7], ["Bi", -1.91, 1.13, -0.73], ["Bi", -0.01, -2.26, -0.71], ["Te", -2.21, -1.23, -2.58], ["Te", 2.25, -1.34, -2.51], ["Te", 0.1, 2.66, -2.53], ["Bi", -2.28, -1.31, 3.59], ["Te", 2.17, -3.7, 1.38], ["Te", -4.29, 0.03, 1.38], ["Bi", 0.05, 2.67, 3.64], ["Bi", 2.36, -1.32, 3.64], ["Te", -2.19, -3.72, 1.41], ["Te", -2.07, 3.76, 1.46], ["Te", 2.22, 3.77, 1.43], ["Te", 4.4, -0.05, 1.45]]}}}, "notes": {"on all the methods": ["Charges from +4 to −2 were calculated, in a supercell of 50 atoms whose images lie 11.6 Å apart. There, at one mean-value k-point, away from Γ, VASP relaxed 149 defect structures with PBEsol, and then, with r²SCAN+rVV10, the best at each charge that the defect held. A relaxation stops, often at its first step in the second functional, once it is predicted to gain under 4 meV more in the first or 8 meV in the second (16 after its first step), and that gain is counted. One that runs out of steps may have up to 50 meV left. The size correction (after Kumagai and Oba) uses a static permittivity of 23 to 103 by axis. Of the structures in PBEsol, 84 began from random places, at charges of +4, +3, +2, +1, 0, −1 and −2, and seven of these came to no usable end. Where PBEsol left other forms near the best there, the lowest few were relaxed in r²SCAN+rVV10 too. Last, nine in PBEsol began from the best structure of a nearby charge. That stage, with its finds carried to nearby charges, lowered the first supercell's own state by 0.25 eV at +1.", "Only its likeliest places and some random ones were calculated, so a lower one may have been missed.", "A guest that takes a host atom's site, and leaves that atom between the others, can count as this defect too, but the search often misses such forms. The values aren't compared with those of the two as separate defects, which may cost less.", "Only the nearest neighbours are listed, so longer bonds may be left out.", "Every value leaves out spin–orbit coupling, which in r²SCAN+rVV10 narrows the host's gap by 0.60 eV (88%).", "The host was relaxed with its symmetry kept. On a coarser k-mesh that both codes took, VASP's gap with the supercell's PAW files differs from our DFT code's in HSE06 by −0.060 eV (−7.1%), and in DD-RSH-CAM by −0.023 eV (−3.4%). The conduction-band bottom is set by our DFT code's gap, so depths below it from VASP's cells would change by as much against VASP's own.", "DD-RSH-CAM's share of exact exchange comes from the electronic permittivity in r²SCAN, and wasn't made self-consistent. Fitted to the screening in the random-phase approximation on r²SCAN's bands, its inverse range is 1.16 Å⁻¹.", "Spin–orbit coupling closes the host's gap in r²SCAN, or nearly does, and may invert its bands, so that gap's change may understate how far the edges move.", "The search can still miss a lower structure. In 91 settled defects of a random sample, twelve further random starting structures at each charge that they held lowered the least energy at some Fermi level by over 0.1 eV in 11, in r²SCAN's first supercell. The median of those falls was 0.4 eV (17% of the gap), and the largest 1.9 eV. Counting unstable charges too, 27 of 424 states fell by over 0.1 eV. This record's values include no such further random structures.", "At a charge of +1, the stage with random starts replaced the search's earlier state, for a gain of under 0.5 eV. That earlier state didn't go on to any larger supercell or hybrid, where it could be the lower. ", "To scale any error here, 0.1 eV is 12% of this crystal's gap in HSE06. The tests and other runs of ours that the methods' notes cite mostly used earlier builds of the programs."], "on r²SCAN+rVV10": ["Aligned by the mean electrostatic potential, HSE06's valence-band top lies 0.18 eV below r²SCAN+rVV10's, and its conduction-band bottom level with r²SCAN+rVV10's, whose gap is 0.66 eV with the supercell's settings. Unless it is said below, a deep level stays put while those edges move, so its depth changes by that edge's shift.", "With r²SCAN+rVV10, VASP also relaxed the states that are stable or nearly so in a larger supercell, of 95 atoms whose images lie 15.2 Å apart, and corrected them likewise. That changed their energies by −0.08 eV at +4, +0.01 eV at +3, −0.09 eV at +2, +0.06 eV at +1, +0.03 eV at 0, −0.13 eV at −1 and −0.15 eV at −2. In that cell they and the perfect crystal were last relaxed with four k-points in place of one, which by itself changed their energies by up to 0.22 eV. The results include those changes, while the structures and the relaxation that follows a capture are the first cell's. Any other charge takes the change of the nearest one that was repeated. Counting from the valence-band top, the first cell alone gave (+4/+3) at 0.02 eV; (+3/+2) at 0.25 eV; (+2/−2) at 0.38 eV. A still larger cell might move (+3/+2) and the formation energy by up to as much again, either way.", "The level (+2/−2) takes more than one electron at once (negative U), and there the charge +1 lies 0.21 eV higher, 0 lies 0.26 eV higher and −1 lies 0.03 eV higher.", "At a charge of +2, it has 4 Te at 2.23 to 2.39 Å. At a charge of +3, with one unpaired electron and 52% of the atoms' spin on one C, it has 3 Te at 2.11 Å. At a charge of +4, it has 4 Te at 2.21 to 2.24 Å. At a charge of −2, it has 1 Te at 2.12 Å and 3 Bi at 2.32 to 2.37 Å, and one Te atom has moved 0.7 Å away from it.", "At a charge of 0 it or the atoms near it can rearrange, but the best such structure that was found misses being stable by 0.26 eV where it comes nearest: it has 2 Te at 2.20 Å and 2 Bi at 2.30 to 2.41 Å, and 2 Te atoms have moved 0.7 to 0.8 Å off their sites, and two Te have formed a bond of 3.31 Å.", "At a charge of −1 the defect can capture an electron from the conduction-band bottom, which frees 0.50 eV. The atoms then move, by 2.8 amu^½ Å in mass-weighted distance, and give 0.16 eV to phonons, so the emission peaks at 0.35 eV. Of that relaxation, 0.06 eV is the correction for the cell's size, mostly for the ions' polarisation beyond it. The motion and its forces are only those within the cell. By the forces that set off that motion, the phonons' mean energy is 25 meV, and so the Huang–Rhys factor is 6.3. That makes the band 0.15 eV wide at half its height in the cold, and 0.22 eV at 300 K. The two states' parabolas cross 0.19 eV up, which is the classical barrier to capture without light. Any error in HSE06's gap passes into these energies. This capture is at the level (−1/−2), 0.34 eV above the valence-band top and 0.50 eV below the conduction-band bottom. That isn't among the levels above, since the state at a charge of −1 misses being stable by 0.03 eV where it comes nearest. In that state, with one unpaired electron and 56% of the atoms' spin on one C and three Te, it has 1 Te at 2.09 Å and 3 Bi at 2.39 Å. Stiff modes rule the phonons' mean energy, so the Huang–Rhys factor is a lower bound. In our tests of an earlier version of this method in GaN, emission peaks were 0.15 to 0.9 eV too low, or 4 to 26% of its gap.", "That near the valence-band top, and at so high a charge, (+4/+3) and (+3/+2) may not lie in the gap at all, given the error of the correction for the cell's size.", "The level (+4/+3) lies inside r²SCAN's own valence band, and would leave the gap if it moved with that edge to HSE06's. The level (+3/+2) lies inside r²SCAN's own valence band, and would leave the gap if it moved with that edge to HSE06's. The charge +3 is stable by only 0.02 eV, which is within this method's error, so it may not be stable at all.", "The chemical potentials rest on energies at 0 K in r²SCAN+rVV10, by our DFT code, of the elements, the host and any competing phases, each relaxed within its symmetry and searched for lower magnetic states in small cells. Those phases were picked from lists of known and predicted crystals by earlier calculations and learned potentials' estimates, so one may have been missed. Unmeasured cells that seem to be only the host with a little of the guest weren't counted."], "on HSE06": ["Our DFT code then relaxed the perfect cell and eight of the defect's structures in HSE06, on the same lattice but without dispersion forces. The perfect cell's atoms moved by up to 0.03 Å, which gained 0.03 eV, and the defect's structures were given the same moves beforehand. The valence-band top and the gap of 0.86 eV are HSE06's by our DFT code for the crystal's own cell, whose atoms were relaxed likewise, but on a k-mesh and with its symmetry kept. That widened the gap by 0.02 eV.", "At each structure's end our DFT code searched for a lower electronic state, with the net spin free. The atoms were held in that search, so it can miss a state that is lower only once they have moved. For the states that count it found none more than 0.03 eV lower.", "With r²SCAN+rVV10, VASP also relaxed the states that are stable or nearly so in a larger supercell, of 95 atoms whose images lie 15.2 Å apart, and corrected them likewise. That changed their energies by −0.08 eV at +4, +0.01 eV at +3, −0.09 eV at +2, +0.06 eV at +1, +0.03 eV at 0, −0.13 eV at −1 and −0.15 eV at −2. In that cell they and the perfect crystal were last relaxed with four k-points in place of one, which by itself changed their energies by up to 0.22 eV. HSE06 wasn't run in that cell, and its energies at those charges are given the same changes. A still larger cell might move a level by up to as much again, either way. Any other charge takes the change of the nearest one that was repeated.", "As the Fermi level rises through the gap, the defect's charge goes from +4 to +3, then +2, then −2. (+4/+3) lies 0.24 eV above the valence-band top and 0.63 eV below the conduction-band bottom. (+3/+2) lies 0.26 eV above the valence-band top and 0.60 eV below the conduction-band bottom. (+2/−2) lies 0.38 eV above the valence-band top and 0.48 eV below the conduction-band bottom. It takes more than one electron at once (negative U), and there the charge +1 lies 0.21 eV higher, 0 lies 0.22 eV higher and −1 lies 0.14 eV higher.", "Counting from the valence-band top, the study from r²SCAN+rVV10's energies, in HSE06's gap of 0.84 eV on r²SCAN's structure, has (+4/+3) at 0.12 eV; (+3/+2) at 0.15 eV; (+2/−2) at 0.37 eV.", "At a charge of +2, it has 4 Te at 2.15 to 2.51 Å. At a charge of +3, with one unpaired electron and 46% of the atoms' spin on one C, it has 3 Te at 2.09 Å. At a charge of +4, it has 4 Te at 2.20 Å. At a charge of −2, it has 1 Te at 2.11 Å and 3 Bi at 2.31 to 2.36 Å, and one Te atom has moved 0.7 Å away from it.", "At a charge of 0 it can rearrange, but the best such structure that was found misses being stable by 0.22 eV where it comes nearest: it has 2 Te at 2.18 Å and 2 Bi at 2.29 to 2.39 Å, and 2 Te atoms have moved 0.7 to 0.8 Å off their sites.", "The defect's own relaxation in HSE06 gained 0.07 eV at +4, 0.05 eV at +3, 0.11 eV at +2, 0.02 eV at +1, 0.03 eV at 0, 0.02 eV at −1 and 0.02 eV at −2.", "The following capture's numbers are only for information, and aren't settled, since one of its two states isn't counted as stable. At a charge of +1 the defect can capture a hole from the valence-band top, which frees 0.59 eV. The atoms then rearrange, by 15.3 amu^½ Å in mass-weighted distance, and give 0.47 eV to phonons, so the emission peaks at 0.12 eV. Of that relaxation, 0.07 eV is the correction for the cell's size, mostly for the ions' polarisation beyond it. The motion and its forces are only those within the cell. An atom moves by 1.5 Å or more, even to the nearest copy of the final structure. Any error in HSE06's gap passes into these energies. So this capture's relaxation probably includes a step from one well to another, which one pair of parabolas doesn't describe, and no phonon energy, Huang–Rhys factor, barrier or width is given. The two charges' structures weren't found in matching places and orientations, and copies that are alike in the crystal can differ in energy in this supercell at its one k-point. So the final state was relaxed again from its copy nearest the initial structure, and ended 0.09 eV higher. The relaxation above is to the state as first found, and is unsure by at least that difference, which is 20% of it. This capture is at the level (+2/+1), 0.59 eV above the valence-band top and 0.27 eV below the conduction-band bottom. That isn't among the levels above, since the state at a charge of +1 misses being stable by 0.21 eV where it comes nearest. In that state, with one unpaired electron and 52% of the atoms' spin on one C, it has 2 Te at 2.08 Å and 1 Bi at 2.23 Å.", "That near the valence-band top, and at so high a charge, (+4/+3) and (+3/+2) may not lie in the gap at all, given the error of the correction for the cell's size.", "The charge +3 is stable by only 0.01 eV, which is within this method's error, so it may not be stable at all."], "on DD-RSH-CAM": ["Our DFT code then relaxed the perfect cell and eight of the defect's structures in DD-RSH-CAM, on the same lattice but without dispersion forces. The perfect cell's atoms hardly moved. The valence-band top and the gap of 0.70 eV are DD-RSH-CAM's by our DFT code for the crystal's own cell, whose atoms were relaxed likewise, but on a k-mesh and with its symmetry kept. That hardly changed the gap. DD-RSH-CAM's share of exact exchange falls from 100% at short range to 4% at long range, which is the inverse of the crystal's electronic permittivity, and is half way between at 0.4 Å.", "At each structure's end our DFT code searched for a lower electronic state, with the net spin free. The atoms were held in that search, so it can miss a state that is lower only once they have moved. For the states that count it found none more than 0.03 eV lower.", "With r²SCAN+rVV10, VASP also relaxed the states that are stable or nearly so in a larger supercell, of 95 atoms whose images lie 15.2 Å apart, and corrected them likewise. That changed their energies by −0.08 eV at +4, +0.01 eV at +3, −0.09 eV at +2, +0.06 eV at +1, +0.03 eV at 0, −0.13 eV at −1 and −0.15 eV at −2. In that cell they and the perfect crystal were last relaxed with four k-points in place of one, which by itself changed their energies by up to 0.22 eV. DD-RSH-CAM wasn't run in that cell, and its energies at those charges are given the same changes. A still larger cell might move a level by up to as much again, either way. Any other charge takes the change of the nearest one that was repeated.", "As the Fermi level rises through the gap, the defect's charge goes from +4 to +2, then −2. (+4/+2) lies 0.05 eV above the valence-band top and 0.65 eV below the conduction-band bottom. It takes more than one electron at once, but there the charge +3 lies 0.03 eV higher, so near that a negative U isn't shown. (+2/−2) lies 0.27 eV above the valence-band top and 0.42 eV below the conduction-band bottom. It takes more than one electron at once (negative U), and there the charge +1 lies 0.24 eV higher, 0 lies 0.24 eV higher and −1 lies 0.09 eV higher.", "Counting from the valence-band top, the study from r²SCAN+rVV10's energies, in HSE06's gap of 0.8 eV, has (+4/+3) at 0.12 eV; (+3/+2) at 0.15 eV; (+2/−2) at 0.37 eV. That puts (+4/+3) 0.73 eV, (+3/+2) 0.70 eV and (+2/−2) 0.48 eV below HSE06's conduction-band bottom.", "At a charge of +2, it has 4 Te at 2.22 to 2.40 Å. At a charge of +4, it has 4 Te at 2.20 to 2.23 Å. At a charge of −2, it has 1 Te at 2.11 Å and 3 Bi at 2.31 to 2.36 Å, and one Te atom has moved 0.7 Å away from it.", "At a charge of 0 it can rearrange, but the best such structure that was found misses being stable by 0.24 eV where it comes nearest: it has 2 Te at 2.19 Å and 2 Bi at 2.29 to 2.40 Å, and 2 Te atoms have moved 0.7 to 0.8 Å off their sites, and two Te have formed a bond of 3.30 Å.", "The defect's own relaxation in DD-RSH-CAM gained 0.02 eV at +4, 0.01 eV at +3, 0.01 eV at +2, 0.01 eV at +1, 0.01 eV at 0, 0.01 eV at −1 and 0.01 eV at −2.", "The following capture's numbers are only for information, and aren't settled, since one of its two states isn't counted as stable. At a charge of +1 the defect can capture a hole from the valence-band top, which frees 0.51 eV. The atoms then rearrange, by 15.0 amu^½ Å in mass-weighted distance, and give 0.49 eV to phonons, so the emission peaks at 0.02 eV. Of that relaxation, 0.07 eV is the correction for the cell's size, mostly for the ions' polarisation beyond it. The motion and its forces are only those within the cell. An atom moves by 1.5 Å or more, even to the nearest copy of the final structure. Any error in DD-RSH-CAM's gap passes into these energies. So this capture's relaxation probably includes a step from one well to another, which one pair of parabolas doesn't describe, and no phonon energy, Huang–Rhys factor, barrier or width is given. This capture is at the level (+2/+1), 0.51 eV above the valence-band top and 0.19 eV below the conduction-band bottom. That isn't among the levels above, since the state at a charge of +1 misses being stable by 0.24 eV where it comes nearest. In that state, with one unpaired electron and 54% of the atoms' spin on one C, it has 2 Te at 2.07 to 2.10 Å and 1 Bi at 2.23 Å.", "That near the valence-band top, and at so high a charge, (+4/+2) and (+2/−2) may not lie in the gap at all, given the error of the correction for the cell's size."]}, "run_times": ["HSE06 single point, with a search for lower states, in our DFT code, 2 runs (50 to 51 atoms): 205 to 686 s each on 8 vCPUs (AMD EPYC, Intel Xeon).", "HSE06 relaxation, with a search for lower states, in our DFT code, 10 runs (50 to 51 atoms): 781 to 3,827 s each on 8 vCPUs (Intel Xeon).", "HSE06 band edges of the host in our DFT code (5 atoms): 69 s on 16 vCPUs (Intel Xeon).", "HSE06 relaxation of the host's own cell in our DFT code (5 atoms): 56 s on 8 vCPUs (Intel Xeon).", "HSE06 band edges of the host in our DFT code (5 atoms): 27 s on 8 vCPUs (Intel Xeon).", "DD-RSH-CAM single point, with a search for lower states, in our DFT code, 2 runs (50 to 51 atoms): 570 to 748 s each on 8 vCPUs (Intel Xeon).", "DD-RSH-CAM relaxation, with a search for lower states, in our DFT code, 10 runs (50 to 51 atoms): 391 to 4,149 s each on 8 vCPUs (AMD EPYC, Intel Xeon).", "DD-RSH-CAM band edges of the host in our DFT code (5 atoms): 81 s on 16 vCPUs (Intel Xeon).", "DD-RSH-CAM relaxation of the host's own cell in our DFT code (5 atoms): 15 s on 8 vCPUs (AMD EPYC).", "HSE06 single point of a reference in our DFT code (4 atoms): 16 s on 8 vCPUs (AMD EPYC).", "r²SCAN+rVV10 single point, with a search for lower states, in our DFT code, 5 runs (50 to 51 atoms): 57 to 186 s each on 8 vCPUs (AMD EPYC, Intel Xeon).", "r²SCAN+rVV10 single point of a reference in our DFT code (4 atoms): 4 s on 8 vCPUs (AMD EPYC).", "G₀W₀ of the host in our DFT code (5 atoms): 56 s on 16 vCPUs (Intel Xeon).", "G₀W₀ of a doped supercell in our DFT code, 2 runs (51 atoms): 138 to 182 s each on 16 vCPUs (Intel Xeon)."]}